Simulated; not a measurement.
{"formula": "Bi6VO8(PO4)2", "space_group": "C2", "property": "band gap", "method": {"name": "HSE06, without phonons or spin–orbit coupling, but for the values that name the coupling", "program": "dft", "known_error": "In our tests on seven magnetic oxides of Ti or V, HSE06's gap was 0.9 to 2.2 eV wider than the measured one."}, "notes": ["Whether the gap is direct is judged in the zone of the magnetic cell, which is twice as large as the crystal's primitive cell and folds its bands.", "Excitations within a partly filled d shell can absorb light far below this gap.", "That is with the moments along c, and is only an estimate, since a magnet's band edges may be other states in the two methods.", "The remaining notes are on the crystal's structure and ground state.", "r²SCAN+U can choose the wrong magnetic order, or give one to a crystal that really has none.", "A U can give moments to a compound with one d electron that really has none, as it does the metal SrVO₃, and VO₂, whose ions really pair."], "structure": {"cell": {"a": 15.121, "b": 5.393, "c": 11.253, "beta": 132.34}, "sites": [["Bi", "4c", 0.0102, 0, 0.3451], ["Bi", "4c", 0.1661, 0.4983, 0.6736], ["Bi", "4c", 0.1751, 0.5358, 0.0138], ["V", "2a", 0, 0.9753, 0], ["P", "4c", 0.1289, 0.4609, 0.2722], ["O", "2b", 0, 0.2413, 0.5], ["O", "2b", 0, 0.7492, 0.5], ["O", "4c", 0.0508, 0.6893, 0.1688], ["O", "4c", 0.0601, 0.2235, 0.167], ["O", "4c", 0.136, 0.4404, 0.4134], ["O", "4c", 0.1398, 0.9291, 0.0545], ["O", "4c", 0.1501, 0.2359, 0.8211], ["O", "4c", 0.1524, 0.7392, 0.8252], ["O", "4c", 0.2497, 0.4742, 0.3164]], "relaxed_in": "r²SCAN+U (U = 1 eV on V)", "starting_structure": "a guess, made by putting other elements into another crystal's structure, and relaxing or resizing it with learned potentials"}, "values": {"band_gap_eV": 3.58, "gap_type": "indirect", "least_direct_gap_eV": 3.67, "band_gap_with_spin_orbit_eV": 3.49, "sizes_of_the_largest_moments_within_atomic_spheres_μB": {"V": 0.78}}, "ground_state": {"method": "r²SCAN+U", "program": "dft", "energy_above_hull_meV_per_atom": 0, "band_gap_eV": 2.09, "band_gap_with_spin_orbit_eV": 2.0, "magnetic_order": "antiferromagnetic"}, "notes_on_the_results": {"notes": ["The gap with spin–orbit coupling is HSE06's, less the 0.09 eV that the coupling takes from the gap in r²SCAN+U on this structure."]}, "run_times": {"this_property": ["HSE06 single point with band energies (50 atoms, 12 k-points, bands at 5 k-points, spin-polarised): 6.3 min on 32 vCPUs (AMD EPYC)."]}}